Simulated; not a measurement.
{"formula": "La2Ag5Al5", "space_group": "Pmmm", "property": "Bader charges", "method": {"name": "r²SCAN, with Bader's analysis of the density", "program": "our DFT code", "known_error": "In our tests on over 100 crystals, our DFT code's and VASP's mean charges of an element differed by 0.01 e in the median, and by about 0.3 e at most, in perchlorates, where our DFT code's match a calculation with all the electrons."}, "notes": ["Sites are numbered by element in the order of the structure's list, and are given only where an element's atoms differ by 0.05 e or more.", "A Bader charge is not an oxidation state: in a salt it's usually smaller, and in an alloy it also counts how the atoms share the space.", "Our own script averages the atoms' charges, and gives any maximum of the density on a bond between two like atoms of a non-metal or metalloid to those atoms.", "Electrons between the atoms, as in an electride, count as an atom's unless the density has a maximum there."], "structure": {"cell": {"a": 4.431, "b": 5.544, "c": 9.767}, "sites": [["La", "1a", 0, 0, 0], ["La", "1g", 0, 0.5, 0.5], ["Ag", "1d", 0.5, 0, 0.5], ["Ag", "2q", 0, 0, 0.3217], ["Ag", "2r", 0, 0.5, 0.1667], ["Al", "1f", 0.5, 0.5, 0], ["Al", "4v", 0.5, 0.2518, 0.2543]], "relaxed_in": "r²SCAN", "starting_structure": "a calculated one from the Alexandria database"}, "values": {"mean_charges_e": {"La": 1.5, "Ag": -1.09, "Al": 0.49}, "charges_of_unlike_sites_e": {"Ag1": -0.82, "Ag2": -1.04, "Ag3": -1.27, "Al1": 0.27, "Al2": 0.55}, "mean_basin_volumes_Å3": {"La": 22.9, "Ag": 22.8, "Al": 16.0}}, "ground_state": {"method": "r²SCAN", "program": "our DFT code", "energy_above_hull_meV_per_atom": 0, "magnetic_order": "none"}, "run_times": {"this_property": ["Our DFT code, r²SCAN single point with Bader charges (12 atoms, 378 k-points): 14 s on 16 vCPUs (AMD EPYC)."]}}